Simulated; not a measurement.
{"formula": "Ti4CuZnC2", "space_group": "P-6m2", "property": "orbital make-up of the electronic states", "method": {"name": "r²SCAN, with Löwdin's projections of the states", "program": "our DFT code", "known_error": "In our tests on 61 crystals, our DFT code and VASP agreed within 0.05 eV on a centre and 1 point on a share nine times in ten, but another choice of orbitals often changes a share by 10 to 60% of itself, and typically moves a centre by 0.1 eV, or by 0.3 for an early metal's d and 0.7 for a metal's p."}, "notes": ["Our DFT code projects the states on free atoms' orbitals, made orthogonal by Löwdin's method, and our own script averages over energy, so counts and shares are approximate.", "A shell's centre is the mean energy of the middle 80% of its filled states, over all its element's atoms, and its marks are the means around their 10% and 90% points. Its count includes its share of the bonds, so a formally empty shell has one too.", "In our tests against measurement (in arXiv:1505.05245 and arXiv:2007.11150), r²SCAN put the d states of Zn and Cd 1.6 to 3.2 eV too high.", "Energies are from the Fermi level, and states are counted down to −12 eV, or −17 for Ti 3d, Zn 3d and C 2p. A shell may have gaps between its marks, so its centre is a mean and needn't be a level. Weight in a distant band can pull a mark far out, and the centre too.", "Densities of states are of both spins, and are converged to about 5%, except beside narrow peaks and in dips. Those at the Fermi level are averaged over about 0.1 eV, so beside a steep edge they take in its tail.", "The rest of the states lies in shells that aren't named, such as most elements' outer s, or in no orbital, as between the atoms. Most metals' empty p shells aren't projected on, so their neighbours' counts and shares take in part of that weight."], "caution": "The crystal's structure or ground state is in some doubt; see the notes after the results.", "values": {"filled_shells": {"Ti 3d": {"electrons_per_atom": 2.9, "centre_eV": -2.18, "lower_mark_eV": -6.2, "upper_mark_eV": -0.3}, "Cu 3d": {"electrons_per_atom": 9.7, "centre_eV": -3.1, "lower_mark_eV": -3.7, "upper_mark_eV": -2.4}, "Zn 3d": {"electrons_per_atom": 9.9, "centre_eV": -6.83, "lower_mark_eV": -7.1, "upper_mark_eV": -6.6}, "C 2p": {"electrons_per_atom": 3.4, "centre_eV": -3.45, "lower_mark_eV": -4.9, "upper_mark_eV": -2.3}}, "states_at_the_fermi_level_per_eV_per_atom": 0.56, "mean_states_per_eV_per_atom_in_ranges_from_the_fermi_level": {"−1.5 to 0 eV": 0.62, "−0.3 to 0 eV": 0.73, "0 to 0.3 eV": 0.57, "0 to 1.5 eV": 0.54}, "shares_at_the_fermi_level_percent": {"Ti 3d": 72, "C 2p": 4, "Cu 3d": 3, "the rest": 21}, "states_at_the_fermi_level_per_eV_per_atom_of_its_element": {"Ti 3d": 0.81, "Cu 3d": 0.15, "Zn 3d": 0.012, "C 2p": 0.08}}, "structure": {"cell": {"a": 3.028, "c": 13.384}, "sites": [["Ti", "2g", 0, 0, 0.3314], ["Ti", "2h", "1/3", "2/3", 0.1561], ["Cu", "1a", 0, 0, 0], ["Zn", "1d", "1/3", "2/3", 0.5], ["C", "2i", "2/3", "1/3", 0.2453]], "relaxed_in": "r²SCAN", "starting_structure": "a calculated one from the Open Quantum Materials Database"}, "ground_state": {"method": "r²SCAN", "program": "our DFT code", "energy_above_hull_meV_per_atom": 106, "magnetic_order": "ferromagnetic", "kind_of_order_is_decided_in_this_method": false}, "notes_on_the_results": {"notes": ["Within 1.5 eV of the Fermi level the density of states, per eV and atom and averaged over about 0.1 eV, is highest (0.95) at −0.30 eV. It stays above half of that from −1.13 to +0.88 eV. Within 1.5 eV of the Fermi level it is lowest (0.13) at the lower end of that range.", "The remaining notes are on the crystal's structure and ground state.", "The magnetic order is undecided, since the lowest states are too close to rank with confidence. DFT often gives a metal weak moments that the real one lacks, so this one's may not be real."]}, "run_times": {"this_property": ["Our DFT code, r²SCAN single point with density of states, 2 runs (8 atoms, 3,125-point k-mesh for the density of states, spin-polarised): 21 s (507 k-points) and 77 s (1,600 k-points) on 16 vCPUs."]}}